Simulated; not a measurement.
{"formula": "TiTaSbO6", "space_group": "P-1", "property": "orbital make-up of the electronic states", "method": {"name": "r²SCAN, with Löwdin's projections of the states", "program": "our DFT code", "known_error": "In our tests on 61 crystals, our DFT code and VASP agreed within 0.05 eV on a centre and 1 point on a share nine times in ten, but another choice of orbitals often changes a share by 10 to 60% of itself, and typically moves a centre by 0.1 eV, or by 0.3 for an early metal's d and 0.7 for a metal's p."}, "notes": ["Our DFT code projects the states on free atoms' orbitals, made orthogonal by Löwdin's method, and our own script averages over energy, so counts and shares are approximate.", "A shell's centre is the mean energy of the middle 80% of its filled states, over all its element's atoms, and its marks are the means around their 10% and 90% points. Its count includes its share of the bonds, so a formally empty shell has one too.", "What a shell has below the lowest energy that is counted, as in the 2s bands of N, O and F, is left out, so its count can be short.", "Energies are from the valence-band top, and states are counted down to −12 eV, or −17 for Sb 5s. A shell may have gaps between its marks, so its centre is a mean and needn't be a level. Weight in a distant band can pull a mark far out, and the centre too.", "The shares of the highest filled and the lowest empty state are means over any states that are degenerate with them. Those within 0.3 eV can differ, since a flatter band nearby can outweigh that state.", "The rest of the states lies in shells that aren't named, such as most elements' outer s, or in no orbital, as between the atoms. Most metals' empty p shells aren't projected on, so their neighbours' counts and shares take in part of that weight.", "These states are calculated without spin–orbit coupling, which would split Sb 5p and Ta 5d.", "The remaining notes are on the crystal's structure and ground state.", "The gap in r²SCAN is typically 20 to 30% too narrow, by our tests."], "structure": {"cell": {"a": 4.837, "b": 5.507, "c": 8.65, "alpha": 91.55, "beta": 106.26, "gamma": 90.38}, "sites": [["Ti", "2i", 0.0643, 0.3274, 0.1528], ["Ta", "2i", 0.4138, 0.1752, 0.8482], ["Sb", "2i", 0.2981, 0.7424, 0.4991], ["O", "2i", 0.0945, 0.9244, 0.7772], ["O", "2i", 0.1741, 0.4311, 0.7743], ["O", "2i", 0.2214, 0.6527, 0.0606], ["O", "2i", 0.3424, 0.1514, 0.063], ["O", "2i", 0.3502, 0.4161, 0.3625], ["O", "2i", 0.4863, 0.0865, 0.6365]], "relaxed_in": "r²SCAN", "starting_structure": "a calculated one from the Materials Project"}, "values": {"filled_shells": {"Ti 3d": {"electrons_per_atom": 1.9, "centre_eV": -3.6, "lower_mark_eV": -5.3, "upper_mark_eV": -1.6}, "Ta 5d": {"electrons_per_atom": 2.3, "centre_eV": -4.22, "lower_mark_eV": -5.6, "upper_mark_eV": -2.0}, "Sb 5s": {"electrons_per_atom": 1.6, "centre_eV": -5.81, "lower_mark_eV": -9.1, "upper_mark_eV": -0.4}, "Sb 5p": {"electrons_per_atom": 1.4, "centre_eV": -3.62, "lower_mark_eV": -5.7, "upper_mark_eV": -0.5}, "O 2p": {"electrons_per_atom": 4.9, "centre_eV": -2.98, "lower_mark_eV": -5.4, "upper_mark_eV": -1.1}}, "shares_within_0.3_eV_of_the_valence_band_top_percent": {"O 2p": 57, "Sb 5s": 21, "Sb 5p": 17, "Ti 3d": 2, "Ta 5d": 2, "the rest": 2}, "shares_within_0.3_eV_of_the_conduction_band_bottom_percent": {"Ti 3d": 70, "Ta 5d": 18, "O 2p": 7, "Sb 5p": 4, "the rest": 2}, "shares_of_the_highest_filled_state_percent": {"O 2p": 54, "Sb 5s": 26, "Sb 5p": 17, "Ti 3d": 1, "Ta 5d": 1, "the rest": 2}, "shares_of_the_lowest_empty_state_percent": {"Ti 3d": 72, "Ta 5d": 18, "O 2p": 5, "Sb 5p": 4, "the rest": 2}}, "ground_state": {"method": "r²SCAN", "program": "our DFT code", "energy_above_hull_meV_per_atom": 8, "magnetic_order": "none"}, "run_times": {"this_property": ["Our DFT code, r²SCAN single point with density of states (18 atoms, 90 k-points, 840-point k-mesh for the density of states): 50 s on 16 vCPUs (AMD EPYC)."]}}